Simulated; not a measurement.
{"formula": "Mg5CdO6", "space_group": "C2/m", "property": "band gap under pressure", "method": {"name": "r²SCAN, from cells of slightly less and more volume with the shape and atoms relaxed, at 0 K", "program": "dft", "known_error": "In our tests of r²SCAN on nine mostly stiff crystals without moments, the gap's dE/d ln V was on average 1.0 eV from the measured one and its dE/dP 7 meV per GPa, though a soft crystal's error per GPa can be many times that."}, "notes": ["The remaining notes are on the crystal's structure and ground state.", "The gap in r²SCAN is typically 20 to 30% too narrow, by our tests."], "values": {"gap_slope_with_pressure_meV_per_GPa": 38.2, "gap_slope_with_log_volume_eV": -6.16, "least_direct_gap_slope_with_log_volume_eV": -6.7, "hydrostatic_bulk_modulus_GPa": 161}, "structure": {"cell": {"a": 5.284, "b": 9.145, "c": 5.275, "beta": 109.63}, "sites": [["Mg", "2a", 0, 0, 0], ["Mg", "4g", 0, 0.3331, 0], ["Mg", "4h", 0, 0.1675, 0.5], ["Cd", "2d", 0, 0.5, 0.5], ["O", "4i", 0.2371, 0, 0.7657], ["O", "8j", 0.2373, 0.1761, 0.2434]], "relaxed_in": "r²SCAN", "starting_structure": "a calculated one from the Alexandria database"}, "ground_state": {"method": "r²SCAN", "program": "dft", "energy_above_hull_meV_per_atom": 55, "band_gap_eV": 3.66, "magnetic_order": "none"}, "notes_on_the_results": {"notes": ["With 2% less and more volume (steps of 0.02 in ln V), and the shape and atoms relaxed, the pressure changes by +3.36 and −3.09 GPa, which is a bulk modulus of 161 GPa. Each 1% of volume changes a by 0.33%, b by 0.34% and c by 0.33%, and the angles too.", "The r²SCAN gap changes by +124 meV when squeezed and by −122 meV when stretched, so dE/d ln V is −6.16 eV and dE/dP is 38.2 meV per GPa.", "The least direct gap changes by +135 meV when squeezed and by −133 meV when stretched, so its dE/d ln V is −6.70 eV and its dE/dP is 41.6 meV per GPa."]}, "run_times": {"this_property": ["r²SCAN relaxation in a fixed cell, 7 runs (12 atoms, 288 k-points): from 8 s (1 step) to 15 s (3 steps) on 16 vCPUs (AMD EPYC), summing to 85 s.", "r²SCAN single point with band energies, 3 runs (12 atoms, bands at 76 k-points): from 8 s to 12 s (both of those: 100 k-points) on 4 vCPUs (AMD EPYC), summing to 30 s.", "Together these used 25 vCPU-minutes."]}}